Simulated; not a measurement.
{"formula": "Li4CrF7", "space_group": "F-43m", "property": "magnetic ground state among collinear orders", "method": {"name": "r²SCAN+U (U = 1 eV on Cr)", "program": "dft", "known_error": "On oxides and halides with a U in our tests, it told rightly whether a magnet has a net moment or is an antiferromagnet in 158 of 184, missed measured ordered moments by 0.3 μB on average, and gave an order to 10 of 11 that really have none. Its competing phases and elements may have used any of our builds. Put on one zero, their energies agreed within 0.13 meV per atom in nine of ten, but about one magnetic run in fifty ended in another state."}, "notes": ["The moments are spins alone, and a site's is that within a sphere whose radius is about 0.4 of its atom's shortest bond.", "In our tests on five chlorides and bromides, the gap in r²SCAN with a U was up to 1.5 eV too narrow. We have tested no fluoride, whose gap may be several eV too narrow."], "caution": "Some of these results are doubtful; see the notes after them.", "values": {"magnetic_order": "ferromagnetic", "kind_of_order_is_decided_in_this_method": false, "net_moment_μB_per_formula_unit": 3.0, "magnetisation_T": 0.25, "site_moments_μB": {"Cr": 2.44}, "list_of_orders": [{"order": "spins opposed in 2/3 of the Cr–Cr pairs at 5.82 Å", "energy_meV_per_magnetic_atom": -0.1}, {"order": "spins opposed in half of the Cr–Cr pairs at 5.82 Å", "energy_meV_per_magnetic_atom": -0.1}, {"order": "parallel spins", "energy_meV_per_magnetic_atom": 0}, {"order": "no moments", "energy_meV_per_magnetic_atom": 3955}]}, "structure": {"cell": {"a": 8.233}, "sites": [["Li", "16e", 0.3738, 0.3738, 0.3738], ["Cr", "4a", 0, 0, 0], ["F", "4c", 0.25, 0.25, 0.25], ["F", "24f", 0.2348, 0, 0]], "relaxed_in": "r²SCAN+U (U = 1 eV on Cr)", "starting_structure": "a calculated one, made by putting other elements into a structure from the Materials Project or the Crystallography Open Database and relaxing it with the learned potential PET-OMat"}, "ground_state": {"method": "r²SCAN+U", "program": "dft", "energy_above_hull_meV_per_atom": 36}, "notes_on_the_results": {"notes": ["By their coarse meshes of k-points, the list's energies can be several meV off.", "The lowest orders that were compared lie within 1 meV per magnetic atom of each other, so in this method the crystal would order only below about 10 K, if at all, unless other pairs of spins couple more strongly.", "The magnetic order is undecided, since the lowest states are too close to rank with confidence. One of them has opposed spins and no net moment, and the values are for another.", "No state is clearly lower than this one, of those found from four collinear starts. The list's distances and energies, per Cr, are from rougher runs with fewer k-points, on the structure relaxed from parallel spins. With the full k-points, and relaxed only where that promised a gain, the best other state lies 0.1 meV per Cr lower. That is so slight that parallel spins are shown by convention. The gap depends on the order: in r²SCAN+U and on the same k-points, another state, with opposed spins and no net moment, has a gap that is 0.09 eV wider. In the rougher runs, an opposed order at −0.1 meV per Cr has a gap in r²SCAN+U that is 0.19 eV wider than parallel spins'. In the list, the state at +3955 is a metal."]}}